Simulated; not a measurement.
{"formula": "CaAg3Fe4O12", "space_group": "Im-3", "property": "magnetic ordering temperature, exchange couplings and magnons", "method": {"name": "r²SCAN linear response, with a classical Monte Carlo", "program": "The DFT code and UppASD 6.0.2"}, "notes": ["These values belong to the calculated collinear order, which may well not be the real one, and another order would have others.", "The spins are turned slightly, with all the electrons free to relax, and the energy is mapped on E = −Σ J e·e over pairs of unit vectors, so a positive J favours parallel spins.", "The response leaves out the U with which the crystal was relaxed.", "The model leaves out anisotropy, which can hold a collinear order against a small gain.", "The Curie–Weiss temperature is much rougher than an ordering temperature, and can have the wrong sign where couplings compete.", "A coupling's neighbours are the number of such pairs that an atom of its first site has, on average.", "The remaining notes are on the crystal's structure and ground state.", "r²SCAN+U can choose the wrong magnetic order, or give one to a crystal that really has none."], "caution": "Some of these results are doubtful; see the notes after them.", "values": {"neel_temperature_K": null, "mean_field_temperature_K": null, "curie_weiss_temperature_K": -398, "model_keeps_the_order": false, "magnon_bandwidth_meV": null, "mean_spins_with_what_they_induce_μB": {"Fe": 4.49}, "chief_couplings": [{"pair": "Fe–Fe", "distance_Å": 3.77, "neighbours": 4, "spins": "opposed", "J_meV": -26.6}, {"pair": "Fe–Fe", "distance_Å": 3.77, "neighbours": 2, "spins": "parallel", "J_meV": 16.9}, {"pair": "Fe–Fe", "distance_Å": 5.33, "neighbours": 12, "spins": "67% opposed", "J_meV": {"from": -1.4, "to": 2.0}}, {"pair": "Fe–Fe", "distance_Å": 7.53, "neighbours": 2, "spins": "parallel", "J_meV": -12.4}, {"pair": "Fe–Fe", "distance_Å": 7.53, "neighbours": 4, "spins": "parallel", "J_meV": -2.0}]}, "structure": {"cell": {"a": 7.531}, "sites": [["Ag", "6b", 0, 0.5, 0.5], ["Ca", "2a", 0, 0, 0], ["Fe", "8c", 0.25, 0.25, 0.25], ["O", "24g", 0, 0.1781, 0.3]], "relaxed_in": "r²SCAN+U (U = 2.5 eV on Fe)", "starting_structure": "a calculated one from the Open Quantum Materials Database"}, "ground_state": {"method": "r²SCAN+U", "program": "dft", "energy_above_hull_meV_per_atom": 28, "magnetic_order": "antiferromagnetic"}, "notes_on_the_results": {"notes": ["An oxide or a halide without a gap is often a false metal, whose couplings can be far from the real crystal's.", "In this calculation it is a metal. The moment on O (0.14 μB) counts as induced, and not as a spin. Induced moments are by Hirshfeld's partitioning.", "All of one atom's couplings add up to: Fe +81.5 meV. In such a sum each counts as positive where it favours this order. The model fades them out between 12 and 24 Å, and each sum is of the faded ones, though the chief couplings are given whole. Pairs that the crystal's symmetry relates have different couplings in this order, which no Heisenberg model on a rigid lattice would give. One cause may be that the order strains the cell, so that the pairs' lengths differ from those listed by up to 0.05 Å. The couplings are therefore averaged, and then add up to: Fe −15.2 meV. In the model, parallel spins lie 44 meV per spin above this order, with the structure held.", "Cooled in UppASD, the model ends in a spiral or canted state, 38 meV per spin below this order. In that state the Fe–Fe pairs at 3.77 Å that are parallel in this order have a mean cosine of −0.50, and the Fe–Fe pairs at 7.53 Å that are parallel in this order have a mean cosine of −0.23. That is for the averaged couplings. With those that were calculated, a small turn lowers this order's energy markedly, so a canted state or another order may lie lower.", "In a classical Monte Carlo (UppASD) the cooled state orders at 118 K, against 236 K in mean field. Since that state isn't the collinear order that was calculated, neither of its temperatures is given as a value. Couplings from small turns may not hold so far from the calculated order, so they suggest only that turning some spins would lower it.", "The response is on a k-mesh of 500 points, with a smearing of 0.1 eV.", "A metal's distant couplings converge slowly. In our test on 142 metals of up to 16 atoms, by the force theorem, a k-mesh 1.5 times as fine, with the couplings faded out by 36 Å, changed the mean-field temperature by a median 1%. It changed those stiffnesses and magnon speeds that we would give as values by a median 3%, and one in ten by over 14%, and it reversed the order's stability against small turns in 9 of the metals.", "The remaining notes are on the crystal's structure and ground state.", "In its magnetic order, a distortion strains the crystal by up to 0.6%, which is averaged out in the structure that is given.", "The ground state's Fermi level lies about 0.4 eV below a gap of about 0.5 eV, with 1 hole between them for every 20 atoms.", "The crystal comes out as a metal with its U, which suits insulators: a U favours moments, and an order of charges or orbitals that would open a gap can be missed."]}, "run_times": {"this_property": ["r²SCAN single point (20 atoms, 4×4×4 k-mesh, spin-polarised, light settings): 15 s on 16 vCPUs (AMD EPYC).", "r²SCAN single point with exchange couplings (20 atoms, 500 k-points, spin-polarised): 16 min on 16 vCPUs (Intel Xeon).", "UppASD, classical Heisenberg Monte Carlo temperature scan with the model's ground state (4 spins and 2,120 couplings per cell, supercells of some thousands of spins): 14 min on 2 vCPUs (Intel Xeon).", "Together these used 4.7 vCPU-hours."]}}